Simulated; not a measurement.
{"formula": "AgGeTeO6", "space_group": "C2/c", "property": "lattice thermal conductivity", "of": {"temperature_K": 300}, "method": {"name": "the phonons' Boltzmann equation with three-phonon, four-phonon and isotope scattering but none by spins, and wave-like tunnelling between branches, on forces from r²SCAN", "program": "The DFT code, phono3py 4.13 and FourPhonon 1.3, with our own scripts for the force constants", "known_error": "In our test of r²SCAN near 300 K on 44 crystals that are bonded in three dimensions, it lay typically 13% above single crystals' measured values and 50% above polycrystals', and one in ten was off by a factor of 2. None of those was a metal or a magnet, or held hydrogen."}, "notes": ["The crystal is taken as perfectly ordered, and any mixing of its elements on one kind of site, as in a solid solution, would usually lower the conductivity, and greatly if their masses differ widely.", "The conductivity is a mean over directions, for the perfect lattice as it is at 0 K, whether or not that survives to this temperature.", "The force constants were fitted to the forces in 40 randomly displaced supercells, with Born charges found by perturbation theory with PBEsol+U, on the crystal as relaxed in that, with a U of 5 eV on Ag.", "The forces are those of the antiferromagnetic state that was calculated, at 0 K. Heat that the spins carry is left out, and so is their scattering of phonons. That scattering would lower the lattice's part, above all where the spins are disordered. In our test at 300 K, MnF₂, MnO and MnTe, and NiO and Fe₂O₃ with a U, came out at 0.7 to 1.4 times their measured conductivities, but Cr₂O₃ at 3.4 times.", "The strongest bonds set the cubic forces' share, which says little of a loosely held atom.", "The carriers' medians are weighted by the heat that each mode carries, and that of the free path needn't be the product of the other two. These medians follow whichever modes still carry the heat, so more scattering can raise them.", "The carriers' speed along a direction is only its part that way, and the figures that name no direction are of the mean.", "Branches are counted from the lowest at each wavevector.", "The phonons' mesh has 350 wavevectors, and a listed mode's share of the heat is that of all its equivalent wavevectors together. The modes nearest Γ also stand for the longer waves that the mesh misses, so their shares, and those of the lowest frequencies, depend on the mesh.", "Tunnelling between branches is in the conductivity, and is left out of the shares of the heat and of the medians.", "An element's sites are numbered in the order in which the structure lists them.", "The heat capacity and the diffusivity too are the vibrations' alone.", "Wavevectors q are in the reciprocal axes of the conventional cell.", "The values leave out spin–orbit coupling.", "The remaining notes are on the crystal's structure and ground state.", "r²SCAN can choose the wrong magnetic order, or give one to a crystal that really has none."], "caution": "The crystal's structure or ground state is in some doubt; see the notes after the results.", "structure": {"cell": {"a": 5.027, "b": 8.854, "c": 9.692, "beta": 93.04}, "sites": [["Ag", "4a", 0, 0, 0], ["Ge", "4e", 0, 0.3635, 0.25], ["Te", "4e", 0, 0.6972, 0.25], ["O", "8f", 0.1408, 0.4734, 0.8577], ["O", "8f", 0.1939, 0.2201, 0.3556], ["O", "8f", 0.1968, 0.154, 0.8622]], "relaxed_in": "r²SCAN", "starting_structure": "a calculated one from the Alexandria database"}, "values": {"conductivity_W_per_m_K": 10, "conductivity_by_axis_W_per_m_K": {"a": 12, "b": 13, "c": 4.5}, "isotopically_pure_conductivity_W_per_m_K": 10, "conductivity_in_100_nm_grains_W_per_m_K": 6.2, "conductivity_by_axis_within_one_100_nm_grain_W_per_m_K": {"a": 7.8, "b": 7.9, "c": 2.8}, "frequency_below_which_heat_is_carried_in_100_nm_grains_cm-1": {"50%": 82, "90%": 246}, "percent_of_heat_by_the_lowest_three_branches_in_100_nm_grains": 47, "lattice_thermal_diffusivity_mm2_per_s": 3.9, "isochoric_heat_capacity_MJ_per_m3_K": 2.53, "heat_carriers": {"median_free_path_nm": 49, "median_speed_km_per_s": 2.8, "median_lifetime_ps": 17, "percent_of_heat_capacity_that_carries_half_the_heat": 1.3}, "heat_carriers_along_the_best_direction": {"median_speed_km_per_s": 2.4, "median_lifetime_ps": 17, "percent_of_heat_capacity_that_carries_half_the_heat": 0.86}, "heat_carriers_along_the_worst_direction": {"median_speed_km_per_s": 1.7, "median_lifetime_ps": 24, "percent_of_heat_capacity_that_carries_half_the_heat": 0.46}, "frequency_below_which_heat_is_carried_cm-1": {"50%": 65, "90%": 181}, "percent_of_heat_by_frequency_cm-1": {"0 to 50": 30, "50 to 100": 44, "100 to 150": 14, "150 to 200": 5, "200 to 250": 2, "250 to 300": 1, "over 300": 5}, "percent_of_heat_by_branch": {"1": 19, "2": 23, "3": 20, "4": 8, "5": 5, "6": 3, "7 to 54": 22}, "modes_that_carry_the_most_heat": [{"branch": 3, "at": "q = (0, 1/5, 0)", "equivalent_wavevectors": 2, "frequency_cm-1": 48, "speed_km_per_s": 6.1, "lifetime_ps": 71, "percent_of_heat": 5.2}, {"branch": 3, "at": "q = (0, 1/5, 1/5)", "equivalent_wavevectors": 4, "frequency_cm-1": 53, "speed_km_per_s": 5.4, "lifetime_ps": 38, "percent_of_heat": 3.7}, {"branch": 3, "at": "q = (1/7, 0, 0)", "equivalent_wavevectors": 2, "frequency_cm-1": 63, "speed_km_per_s": 6.2, "lifetime_ps": 28, "percent_of_heat": 2.8}, {"branch": 2, "at": "q = (1/7, 0, 0)", "equivalent_wavevectors": 2, "frequency_cm-1": 33, "speed_km_per_s": 3.4, "lifetime_ps": 76, "percent_of_heat": 2.3}, {"branch": 3, "at": "q = (1/7, 0, −1/5)", "equivalent_wavevectors": 2, "frequency_cm-1": 63, "speed_km_per_s": 5.8, "lifetime_ps": 33, "percent_of_heat": 2.3}, {"branch": 2, "at": "q = (0, 1/5, 1/5)", "equivalent_wavevectors": 4, "frequency_cm-1": 32, "speed_km_per_s": 3.1, "lifetime_ps": 64, "percent_of_heat": 2.1}, {"branch": 2, "at": "q = (1/7, 1/5, 0)", "equivalent_wavevectors": 4, "frequency_cm-1": 40, "speed_km_per_s": 3.2, "lifetime_ps": 40, "percent_of_heat": 1.6}, {"branch": 3, "at": "q = (0, 0, 1/5)", "equivalent_wavevectors": 2, "frequency_cm-1": 30, "speed_km_per_s": 4.1, "lifetime_ps": 55, "percent_of_heat": 1.6}], "heat_capacity_weighted_anharmonic_linewidth_percent_of_frequency": 1.1, "cubic_forces_at_classical_thermal_displacements_percent_of_harmonic": 13, "four_phonon_percent_of_heat_carrying_phonons_scattering": 8, "tunnelling_percent_of_conductivity": 3}, "ground_state": {"method": "r²SCAN", "program": "dft", "energy_above_hull_meV_per_atom": 7, "magnetic_order": "antiferromagnetic", "kind_of_order_is_decided_in_this_method": false}, "notes_on_the_results": {"notes": ["The conductivity would be 10% higher without four-phonon scattering, and 2% lower in the relaxation-time approximation.", "Our own correction for the longest sound waves, which phono3py's mesh samples poorly, gives 14% of the conductivity.", "The grains' walls are taken to scatter every phonon. The conductivity in grains includes 0.26 W/(m K) of tunnelling, which was calculated again with the walls' scattering added to the modes' widths. The values by axis within one grain include tunnelling.", "By the fitted force constants, the lowest optical mode at Γ is 56 cm⁻¹, moving the atoms mostly along a, with 46% of its kinetic energy on Te, 31% on O (11% on O2 and 10% on O1) and 22% on Ge; and the lowest mode of the waves that double the cell, at q = (0, 0, 1/2), is 32 cm⁻¹, with 37% of its kinetic energy on Te, 26% on O, 19% on Ge and 18% on Ag. Under 40 cm⁻¹ the fit can be off by tens of cm⁻¹, and can hide a weak instability. A mode can be low because its atoms are heavy, so these shares needn't show which atom is held most loosely.", "A separate calculation of its harmonic spectrum, by frozen waves, found no imaginary mode at its own wavevectors.", "The remaining notes are on the crystal's structure and ground state.", "The crystal's relaxation began in space group P-31c with 18 atoms in the primitive cell, and didn't keep that symmetry.", "The magnetic order is undecided, since the states that were compared may fill their orbitals differently.", "Against the structure on which the magnetic orders were first compared, the lowest one's relaxation strains the crystal by up to 2.9% and shifts atoms by up to 0.30 Å.", "Without a U, the gap in r²SCAN of a compound with moments on an open d shell can be several times too narrow."]}, "run_times": {"this_property": ["Drawing of randomly displaced supercells: 4 s on 4 vCPUs (AMD EPYC).", "r²SCAN single point, 44 runs (spin-polarised): from 34 s (144 atoms, 4 k-points) to 3.0 min (180 atoms, 2×2×2 k-mesh) on 16 vCPUs (AMD EPYC), summing to 57 min.", "PBEsol+U single point, 2 runs (36 atoms, 24 k-points, spin-polarised): 23 to 25 s each on 4 vCPUs (AMD EPYC).", "PBEsol+U single point, 2 runs (36 atoms, spin-polarised): 20 s (90 k-points) and 32 s (128 k-points) on 16 vCPUs (AMD EPYC).", "PBEsol+U search for the lowest filling of the orbitals (36 atoms, 6 k-points, spin-polarised, light settings): 19 s on 4 vCPUs (AMD EPYC).", "PBEsol+U relaxation (36 atoms, 54 k-points, spin-polarised, 7 steps): 32 s on 16 vCPUs (AMD EPYC).", "PBEsol+U single point with band energies, 2 runs (36 atoms, 90 k-points, spin-polarised): 43 s (bands at 46 k-points) and 69 s (bands at 121 k-points) on 16 vCPUs (AMD EPYC).", "PBEsol+U DFPT permittivity and Born charges with their ground state (36 atoms, 54 k-points, further k-points of its own for the field's response, spin-polarised): 2.5 min on 16 vCPUs (AMD EPYC).", "phono3py and FourPhonon, phonon Boltzmann transport with three-phonon scattering and randomly sampled four-phonon processes, after a fit of force constants to given forces (18 atoms, 350 three-phonon q-points): 3.6 min on 16 vCPUs (AMD EPYC).", "Together these used 18 vCPU-hours."]}}